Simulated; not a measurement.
{"formula": "Li3Mn2NpSe6", "space_group": "C2/m", "property": "magnetic ground state among collinear orders", "method": {"name": "r²SCAN", "program": "dft", "known_error": "On compounds of Ce, Yb and the actinides in our tests, it told rightly whether a magnet has a net moment or is an antiferromagnet in 29 of 41, and gave moments to 30 of 43 that have no magnetic order."}, "notes": ["The moments are spins alone, and a site's is that within a sphere whose radius is about 0.4 of its atom's shortest bond.", "A label such as Se1 counts that element's sites, in the structure's order.", "The values with spin–orbit coupling rest on a further run, with no atom moved and the spins started along c. All the others leave it out. A small change in an actinide's spin doesn't show that the coupling matters little.", "The polarisation is averaged over about 0.1 eV.", "A partly filled 5f shell has several states in r²SCAN, and a calculation can end in one that is up to 0.1 eV per atom above the lowest, with another gap and another ranking of the magnetic orders.", "The moments on neptunium are the spins alone, without the orbital moment, which opposes the spin and is usually as large or larger. The real moments on neptunium, and their order, may be quite different, or they may vanish.", "Without a U, r²SCAN can turn an insulating sulfide or selenide with moments into a metal, as r²SCAN did GaV₄S₈ in our tests, though most such metals had no gap in HSE06 either.", "r²SCAN can give a metal moments that are too large, or that the real one lacks, and can choose the wrong order."], "caution": "Some of these results are doubtful; see the notes after them.", "structure": {"cell": {"a": 6.678, "b": 11.601, "c": 6.818, "beta": 109}, "sites": [["Li", "2a", 0, 0, 0], ["Li", "4g", 0, 0.3342, 0], ["Mn", "4h", 0, 0.1667, 0.5], ["Np", "2d", 0, 0.5, 0.5], ["Se", "4i", 0.2328, 0, 0.7436], ["Se", "8j", 0.2434, 0.1745, 0.2583]], "relaxed_in": "r²SCAN", "starting_structure": "a calculated one from the Alexandria database"}, "values": {"magnetic_order": "ferromagnetic", "kind_of_order_is_decided_in_this_method": true, "net_moment_μB_per_formula_unit": 12.0, "magnetisation_T": 0.56, "site_moments_μB": {"Mn": 4.22, "Np": 3.15, "Se1": -0.05, "Se2": -0.06}, "spin_polarisation_at_fermi_level_percent": 100, "whole_band_gap_of_the_insulating_spin_eV": 2.21, "with_spin_orbit": {"sizes_of_spin_moments_μB": {"Mn": 4.23, "Np": 2.97}, "net_spin_moment_μB_per_formula_unit": 11.88}, "without_it_on_the_same_k_points": {"sizes_of_spin_moments_μB": {"Mn": 4.22, "Np": 3.15}, "net_spin_moment_μB_per_formula_unit": 12.0}, "list_of_orders": [{"order": "spins opposed in 2/3 of the Mn–Mn pairs at 3.86 Å, 2/3 of the Mn–Np pairs at 3.86 Å and all of the Np–Np pairs at 6.82 Å", "energy_meV_per_magnetic_atom": -23}, {"order": "spins opposed in 2/3 of the Mn–Mn pairs at 3.86 Å, 1/3 of the Mn–Np pairs at 3.86 Å and all of the Np–Np pairs at 6.82 Å", "energy_meV_per_magnetic_atom": -23}, {"order": "spins opposed in 2/3 of the Mn–Mn pairs at 3.86 Å, 1/3 of the Mn–Np pairs at 3.86 Å and none of the Np–Np pairs at 6.82 Å", "energy_meV_per_magnetic_atom": -13.1}, {"order": "parallel spins", "energy_meV_per_magnetic_atom": 0}, {"order": "Mn opposed to Np (spins opposed in none of the Mn–Mn pairs at 3.86 Å, all of the Mn–Np pairs at 3.86 Å and none of the Np–Np pairs at 6.82 Å)", "energy_meV_per_magnetic_atom": 25}, {"order": "spins opposed in all of the Mn–Mn pairs at 3.86 Å, half of the Mn–Np pairs at 3.86 Å and all of the Np–Np pairs at 6.82 Å", "energy_meV_per_magnetic_atom": 56}]}, "ground_state": {"method": "r²SCAN", "program": "dft", "energy_above_hull_meV_per_atom": 3}, "notes_on_the_results": {"notes": ["By their coarse meshes of k-points, the list's energies can be several meV off.", "This is the lowest state found from 16 collinear starts. The list's distances and energies, per Mn or Np atom, are from rougher runs with fewer k-points, on the structure relaxed from parallel spins. With the two compared states relaxed and with the full k-points, the best other state lies 11.6 meV per Mn or Np atom higher. The list leaves out further states, from −12.3 up.", "The list's differences are far larger than the final runs', so its states probably have other fillings of the orbitals, and those differences aren't couplings of the spins.", "The ground state's Fermi level lies about 0.3 eV below a gap of about 0.5 eV, with 1 hole between them for every 12 atoms. It is a half-metal, with its gap in the minority spin. r²SCAN puts the filled 5f levels of neptunium too high and the empty ones too low, which can close a gap, and then makes its magnetic order and spin polarisation unreliable."]}}